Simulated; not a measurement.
{"what": "One O atom of 25 eV hits fluorinated monoclinic HfO₂(-111), with 18.3 F per nm², along the normal, as an ion from a plasma would", "aimed_at": "point 1 of an evenly scattered sequence", "series": "Other records change one of the energy, the projectile, the angle, the aim and the surface.", "method": "Born–Oppenheimer dynamics on r²SCAN forces from plane-wave PAW DFT in VASP, at a cutoff of 400 eV, with the PAW files F_GW_new, Hf_sv_GW and O_GW_new, the Γ point, Gaussian smearing of 0.08 eV and no dipole correction. Our script moved the atoms by velocity Verlet, with a varying time step. The slab was relaxed in r²SCAN, to forces of 0.04 eV/Å, and starts at rest, with no thermal or zero-point motion. The O arrives as a neutral atom with 25 eV far from the surface, and stands for an ion that has been neutralised on its way in. It starts spin-polarised, and the total spin is free to change. A lower spin is tried as it nears an atom, and is taken once it's the lower state, with the difference going into the projectile's motion. The atoms at the slab's back are on weak springs, with friction and a mass of at least 16 daltons, so that they take up the shock as a deep solid would. Atoms over 4.6 Å to the side of the first contact have a weaker friction, which takes up what would have spread sideways, unless the projectile has touched them or they're off their sites. Spin-polarised states are tried as atoms come loose. They're also tried every 70 steps while a bond is broken. Up to 32 more trials come every four steps while a recoil of B, C, N, O, S, Se, Mo or W that has been torn from its bonds has no moment, or has come back with a high spin (when a lower one is tried), and up to 20 of them every ten steps while a bond is broken and there's no spin. A torn recoil counts as loose. If a trial's state is lower, and the atom or group that gains the moment is loose, that gets the difference back as motion, having been pulled back by too high a state. Otherwise the difference is lost. Whatever comes clear of the slab is taken out of the cell, and its energy is corrected for the rest of its way by calculating it and the slab apart. The run ends 60 fs after the last atom had 1 eV or was on its way out, or at a limit of time or steps. It goes on for up to 510 fs after the hardest collision while a halogen, or a projectile heavier than He, is driven in and most of the energy is potential, since it may then rebound. If a bond has changed, an atom other than H is over 2 Å from its place, or the slab has gained or lost an atom, it's then relaxed with its back held, which is a sudden quench. In the energy's account and the table of steps, what can't get away counts as it was when taken out. Any fall to another spin state that VASP made by itself, between trials, counts in the total's error.", "surface": "The slab was cut from the bulk crystal, with 3 trilayers, of which the lowest is held. Some of the top layer's O were each exchanged for two F, at places that were sought with the learned potential PET-MAD and ranked in r²SCAN+rVV10. That layer is an oxyfluoride, with about a quarter of the F below the surface. Its back has the same ending, which is held too. The cell is Hf₃₆O₄₈F₄₈, over 131 Å², and 10.8 Å thick. Here only 45 atoms count as its back, and the rest are free.", "known_errors": "This is one trajectory, and no yield or mean. The first collision changes smoothly with the aim and the energy, but what leaves and what damage stays can change wholly with a shift of a few tenths of an Å, as a real surface's vibrations would bring. The surface is undamaged, where one under a plasma is soon disordered. The electrons stay in their ground state, so an ion's neutralisation energy and any heating of the electrons are left out. Along the part of its path that lies no more than 1 Å outside the slab, Lindhard and Scharff's formula puts the projectile's loss to them at 3.4 eV (13% of its energy), which is only a rough guide for so slow an atom, and ignores the slab's gap, which should lessen it. A real atom needs spin–orbit coupling to change its total spin, and so may well keep it through a collision in which this one loses it. The usual cells' sizes and frictions were tested with the learned potential NEP89 and a ZBL repulsion, on 780 impacts of Ar at 25 to 75 eV on 13 surfaces, against cells of about 800 to 1,500 atoms, which for the amorphous ones were wider but no deeper. The projectile's fate was the same in 97%, and the energy that it kept differed by a mean 0.4% of the impact's. Where either cell lost an atom off its top, both lost as many in about 70%. The counts of broken bonds differed by 28% of their mean. This sort of impact hasn't been checked against measurements.", "doubts": ["Some of these results are doubtful; see the notes after them."], "depths": "Depths count down from the host's top, which is the highest atom of its own elements in the slab at rest, outside any loose molecule, and are negative above that. Bonds are judged by distance.", "first_atoms_near_the_line_of_flight_in_r²SCAN": [{"atom": "F", "depth_Å": -0.96, "off_the_line_by_Å": 1.14, "bonded_to": "2 Hf", "its_shortest_bond_Å": 2.0, "Bader_charge_e": -0.71}, {"atom": "Hf", "depth_Å": 0.48, "off_the_line_by_Å": 1.3, "bonded_to": "3 O and 4 F", "its_shortest_bond_Å": 1.96, "Bader_charge_e": 2.69}, {"atom": "O", "depth_Å": 0.09, "off_the_line_by_Å": 1.92, "bonded_to": "3 Hf", "its_shortest_bond_Å": 1.96, "Bader_charge_e": -1.25}, {"atom": "F", "depth_Å": 1.08, "off_the_line_by_Å": 0.93, "bonded_to": "3 Hf", "its_shortest_bond_Å": 2.13, "Bader_charge_e": -0.78}], "the_hardest_collision": {"about": "The step with the greatest force on the projectile, before anything had left. Its potential energy counts from the slab at rest and the projectile far away, and is a single point in each method on r²SCAN's structures.", "fs": 37.3, "depth_Å": 1.45, "nearest_atom": "O", "distance_Å": 1.06, "r²SCAN_force_eV_per_Å": 40.1, "the_projectile's_kinetic_energy_eV": 6.86, "potential_energy_eV": {"r²SCAN": 9.34, "r²SCAN+rVV10": 9.16, "PBEsol": 8.12, "RPBE": 10.0}, "the_methods'_spread": "1.88 eV, which is 8% of the impact's energy"}, "afterwards": {"about": "The slab was relaxed in r²SCAN to forces of 0.05 eV/Å, which can leave a few tenths of an eV of strain. The lasting energy is that of this slab, and of each atom or group that was taken out, relaxed and at rest, over the untouched slab's and the free projectile's. The other methods' are single points on r²SCAN's structures.", "lasting_energy_eV (negative is downhill)": {"PBEsol": 0.94, "RPBE": 0.85}, "methods_on_its_sign": "they agree", "starting_places_with_no_like_atom_within_1_Å": "1 F", "net_moment_before_and_after_μB": [0.0, 1.0], "the_projectile's_place": "0.48 2.44 -1.65", "the_furthest_moves_of_over_1_Å": ["O from 0.46 2.26 -1.71 to 0.61 4.52 -0.62"]}, "starting_structure": {"about": "36 atoms at and beneath the first contact, relaxed in r²SCAN. All places are in Cartesian Å, with x and y from the aim, and z from the host's top. The line of flight crosses x = y = 0 at z = 3.78.", "cell": [[11.87, 0.0, 0.0], [-4.945, 11.033, 0.0], [0.0, 0.0, 24.8]], "r²SCAN_gap_on_these_k-points_eV": 5.22, "atoms": ["F -0.35 3.53 1.78", "F -1.01 -3.82 1.78", "F 1.84 -3.21 1.19", "F -3.76 0.47 1.19", "F 0.22 -1.12 0.96", "F 2.80 -0.61 0.89", "F -2.80 3.07 0.89", "F 1.07 1.84 0.64", "F -2.30 -2.15 0.33", "F 3.97 1.53 0.33", "Hf -0.69 3.01 0.00", "Hf -1.35 -4.34 0.00", "O -1.52 1.18 -0.09", "Hf 1.99 -2.06 -0.30", "Hf -3.61 1.62 -0.29", "Hf -1.10 -0.69 -0.48", "F -0.04 -2.76 -0.73", "F 0.62 4.60 -0.72", "Hf 2.21 1.47 -0.98", "Hf -4.06 -2.20 -0.98", "F 0.90 -0.24 -1.08", "O -3.17 -0.35 -1.21", "O 3.09 3.33 -1.21", "O 2.43 -4.02 -1.21", "O 3.35 -0.26 -1.43", "O -2.25 3.42 -1.43", "O 0.46 2.26 -1.71", "O -1.10 -1.10 -2.42", "O 1.71 -2.06 -2.73", "O 2.49 1.56 -3.08", "Hf -2.80 -0.16 -3.35", "O -1.51 1.39 -3.54", "Hf 2.99 -0.50 -3.55", "Hf 0.44 2.02 -3.77", "Hf -0.03 -2.00 -3.97", "O 0.94 -0.04 -4.25"]}, "notes_on_the_results": {"doubts": ["The F that was too slow to get away was taken out all the same, so the slab afterwards lacks it."]}, "run_times": ["r²SCAN relaxation in VASP (132 atoms): 1,731 s on 32 vCPUs (AMD EPYC).", "single points of a free atom or molecule in VASP, in several spin states (r²SCAN), 2 runs (1 atoms): 80 to 85 s each on 16 vCPUs (AMD EPYC).", "a leg of a r²SCAN trajectory in VASP, 18 runs (133 atoms): 2,402 to 10,274 s each on 32 vCPUs (AMD EPYC, Intel Xeon).", "single points in VASP (r²SCAN, r²SCAN+rVV10, PBEsol, RPBE), 3 runs (132 to 133 atoms): 383 to 1,084 s each on 32 vCPUs (AMD EPYC, Intel Xeon).", "single points of a free atom or molecule in VASP, in several spin states (r²SCAN, r²SCAN+rVV10, PBEsol, RPBE), 2 runs (1 atoms): 234 to 267 s each on 16 vCPUs (AMD EPYC).", "r²SCAN relaxation in VASP, after an impact (132 atoms): 4,965 s on 32 vCPUs (AMD EPYC).", "r²SCAN single point in VASP, with Bader's charges by critic2 (132 atoms): 262 s on 32 vCPUs (AMD EPYC)."]}